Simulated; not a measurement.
{"material": "amorphous Zn₀.₉Al₀.₁O₁.₀₅ on 4H-SiC", "family": "amorphous insulators on GaN and silicon carbide", "design": {"channel": "4H-SiC", "host": "Zn", "guest": "Al", "share": 0.1, "nitrogen": 0}, "what": "one periodic stack of amorphous Zn₀.₉Al₀.₁O₁.₀₅ and 4H-SiC(0001), with two interfaces", "formula": "Al6Zn57C120H24O78Si120", "method": "Quenched from the melt with the learned potential PET-MAD, and partly relaxed in r²SCAN with the channel's inner planes held. The barriers use this stack's line-up, HSE06 edges for the channel, and dielectric-dependent PBE0 edges for the vibrating glass. The channel is two mirrored halves, whose backs are capped with hydrogen and face each other across a gap.", "check_against_measurements": {"summary": "Barriers for holes were compared with 18 photoemission values from three groups, mostly of simple oxides on GaN. A change of insulator within one group's values was 0.63 eV off, against 1.03 eV for predicting no change, but among the metal oxides alone it was hardly better than predicting no change. Barriers for electrons failed the same check (1.6 eV off, no better than no change), and oxynitrides, the interface's own dipole and the other properties are unchecked.", "properties": {"barrier for holes": {"bar": "missed, with an error in a change of 0.63 eV, where 0.5 was allowed and predicting no change gives 1.03", "least_change_taken_as_resolved": "0.65 eV"}}, "failed": {"barrier for electrons": "an error in a change of 1.63 eV, against a bar of 0.50 and 1.60 for predicting no change"}}, "known_limit": "Against 12 measured cases on GaN and SiC, ten of this method's conduction edges were within about 0.8 eV, as often high as low. MgO's was about 3 eV too low, and that of an oxide of Al and Ti 1.5 eV too high. So a change in the barrier for electrons between insulators was no better than predicting none.", "caveats": ["By our own rule, a cell is partly crystallised if its cations' strongest Bragg peak is over half a perfect crystal's. Glassy ones have 0.15 to 0.4 of it, and some lie between.", "The hybrid's gaps of these glasses can miss those of real films by about 2 eV either way. Silica's is 9.9 eV against a measured 8.9 (Afanas'ev and Stesmans, 2000), and MgO's barriers on GaN are 2.3 eV for holes and 0.1 for electrons, against a measured 1.2 and 2.8 (Supardan and colleagues, 2019)."], "quench_ps": 14.1, "partly_crystallised": false, "strongest_bragg_peak_of_the_cations": 0.329, "barriers_ev": {"electrons": -1.939, "holes": 2.143}, "r2scan_gap_at_one_k_point_ev": 0.958, "largest_force_left_ev_angstrom": 0.087, "structure_from_learned_potential": {"lattice_angstrom": [[9.228, 5.328, 0.0], [-9.228, 5.328, 0.0], [0.0, 0.0, 47.396]], "sites_fractional": [["Si", 0.9998, 0.5037, 0.5778], ["Si", 0.1681, 0.8384, 0.5795], ["Si", 0.0027, 0.0065, 0.5799], ["Si", 0.166, 0.3348, 0.5792], ["Si", 0.3349, 0.6703, 0.5778], ["Si", 0.3376, 0.172, 0.5782], ["Si", 0.5009, 0.5036, 0.5781], ["Si", 0.6707, 0.8372, 0.5784], ["Si", 0.5024, 0.0023, 0.5775], ["Si", 0.6682, 0.34, 0.5779], ["Si", 0.839, 0.6736, 0.5791], ["Si", 0.8379, 0.1718, 0.5784], ["C", 0.1676, 0.6711, 0.5654], ["C", 0.3351, 0.0026, 0.5651], ["C", 0.1685, 0.17, 0.5656], ["C", 0.3325, 0.5016, 0.5654], ["C", 0.5027, 0.8356, 0.5648], ["C", 0.5023, 0.3377, 0.5645], ["C", 0.6703, 0.6704, 0.5652], ["C", 0.8367, 0.0045, 0.5654], ["C", 0.6698, 0.1717, 0.5656], ["C", 0.8347, 0.5051, 0.5649], ["C", 0.003, 0.8401, 0.5659], ["C", 0.0019, 0.3375, 0.5648], ["Si", 0.1668, 0.6676, 0.5254], ["Si", 0.3332, 0.0, 0.5253], ["Si", 0.1666, 0.167, 0.5256], ["Si", 0.3328, 0.4998, 0.5254], ["Si", 0.5004, 0.8335, 0.5251], ["Si", 0.5004, 0.3341, 0.525], ["Si", 0.6675, 0.6673, 0.5254], ["Si", 0.8342, 0.0007, 0.5254], ["Si", 0.6673, 0.1677, 0.5253], ["Si", 0.8333, 0.5009, 0.5251], ["Si", 0.0005, 0.8348, 0.5257], ["Si", 0.0004, 0.334, 0.5252], ["C", 0.1667, 0.5, 0.5119], ["C", 0.3333, 0.8333, 0.5119], ["C", 0.1667, 1.0, 0.5119], ["C", 0.3333, 0.3333, 0.5119], ["C", 0.5, 0.6667, 0.5119], ["C", 0.5, 0.1667, 0.5119], ["C", 0.6667, 0.5, 0.5119], ["C", 0.8333, 0.8333, 0.5119], ["C", 0.6667, 1.0, 0.5119], ["C", 0.8333, 0.3333, 0.5119], ["C", 0.0, 0.6667, 0.5119], ["C", 0.0, 0.1667, 0.5119], ["Si", 0.1667, 0.5, 0.472], ["Si", 0.3333, 0.8333, 0.472], ["Si", 0.1667, 1.0, 0.472], ["Si", 0.3333, 0.3333, 0.472], ["Si", 0.5, 0.6667, 0.472], ["Si", 0.5, 0.1667, 0.472], ["Si", 0.6667, 0.5, 0.472], ["Si", 0.8333, 0.8333, 0.472], ["Si", 0.6667, 1.0, 0.472], ["Si", 0.8333, 0.3333, 0.472], ["Si", 0.0, 0.6667, 0.472], ["Si", 0.0, 0.1667, 0.472], ["C", 0.1667, 0.6667, 0.4586], ["C", 0.3333, 0.0, 0.4586], ["C", 0.1667, 0.1667, 0.4586], ["C", 0.3333, 0.5, 0.4586], ["C", 0.5, 0.8333, 0.4586], ["C", 0.5, 0.3333, 0.4586], ["C", 0.6667, 0.6667, 0.4586], ["C", 0.8333, 0.0, 0.4586], ["C", 0.6667, 0.1667, 0.4586], ["C", 0.8333, 0.5, 0.4586], ["C", 0.0, 0.8333, 0.4586], ["C", 0.0, 0.3333, 0.4586], ["Si", 0.1667, 0.6667, 0.4188], ["Si", 0.3333, 0.0, 0.4188], ["Si", 0.1667, 0.1667, 0.4188], ["Si", 0.3333, 0.5, 0.4188], ["Si", 0.5, 0.8333, 0.4188], ["Si", 0.5, 0.3333, 0.4188], ["Si", 0.6667, 0.6667, 0.4188], ["Si", 0.8333, 0.0, 0.4188], ["Si", 0.6667, 0.1667, 0.4188], ["Si", 0.8333, 0.5, 0.4188], ["Si", 0.0, 0.8333, 0.4188], ["Si", 0.0, 0.3333, 0.4188], ["C", 1.0, 0.5, 0.4057], ["C", 0.1667, 0.8333, 0.4057], ["C", 0.0, 0.0, 0.4057], ["C", 0.1667, 0.3333, 0.4057], ["C", 0.3333, 0.6667, 0.4057], ["C", 0.3333, 0.1667, 0.4057], ["C", 0.5, 0.5, 0.4057], ["C", 0.6667, 0.8333, 0.4057], ["C", 0.5, 1.0, 0.4057], ["C", 0.6667, 0.3333, 0.4057], ["C", 0.8333, 0.6667, 0.4057], ["C", 0.8333, 0.1667, 0.4057], ["Si", 1.0, 0.5, 0.3657], ["Si", 0.1667, 0.8333, 0.3657], ["Si", 0.0, 0.0, 0.3657], ["Si", 0.1667, 0.3333, 0.3657], ["Si", 0.3333, 0.6667, 0.3657], ["Si", 0.3333, 0.1667, 0.3657], ["Si", 0.5, 0.5, 0.3657], ["Si", 0.6667, 0.8333, 0.3657], ["Si", 0.5, 1.0, 0.3657], ["Si", 0.6667, 0.3333, 0.3657], ["Si", 0.8333, 0.6667, 0.3657], ["Si", 0.8333, 0.1667, 0.3657], ["C", 0.1667, 0.6667, 0.3524], ["C", 0.3333, 0.0, 0.3524], ["C", 0.1667, 0.1667, 0.3524], ["C", 0.3333, 0.5, 0.3524], ["C", 0.5, 0.8333, 0.3524], ["C", 0.5, 0.3333, 0.3524], ["C", 0.6667, 0.6667, 0.3524], ["C", 0.8333, 0.0, 0.3524], ["C", 0.6667, 0.1667, 0.3524], ["C", 0.8333, 0.5, 0.3524], ["C", 0.0, 0.8333, 0.3524], ["C", 0.0, 0.3333, 0.3524], ["H", 0.1667, 0.6667, 0.3298], ["H", 0.3333, 0.0, 0.3298], ["H", 0.1667, 0.1667, 0.3298], ["H", 0.3333, 0.5, 0.3298], ["H", 0.5, 0.8333, 0.3298], ["H", 0.5, 0.3333, 0.3298], ["H", 0.6667, 0.6667, 0.3298], ["H", 0.8333, 0.0, 0.3298], ["H", 0.6667, 0.1667, 0.3298], ["H", 0.8333, 0.5, 0.3298], ["H", 0.0, 0.8333, 0.3298], ["H", 0.0, 0.3333, 0.3298], ["Si", 0.9987, 0.4996, 0.0004], ["Si", 0.1678, 0.8353, 0.0007], ["Si", 0.9992, 0.0009, 0.0005], ["Si", 0.1644, 0.3355, 0.9991], ["Si", 0.3323, 0.6667, 0.999], ["Si", 0.3324, 0.1675, 0.0003], ["Si", 0.4993, 0.503, 0.9982], ["Si", 0.6676, 0.8354, 0.9989], ["Si", 0.5012, 0.0044, 0.0009], ["Si", 0.6636, 0.3344, 0.9986], ["Si", 0.8335, 0.6697, 0.9995], ["Si", 0.8351, 0.1711, 0.9989], ["C", 0.1666, 0.6678, 0.0129], ["C", 0.3331, 0.0019, 0.014], ["C", 0.1659, 0.1679, 0.013], ["C", 0.334, 0.502, 0.0126], ["C", 0.5, 0.8342, 0.0126], ["C", 0.4984, 0.3355, 0.0122], ["C", 0.6657, 0.668, 0.0124], ["C", 0.8328, 0.0013, 0.0127], ["C", 0.6676, 0.171, 0.0131], ["C", 0.8309, 0.5008, 0.0126], ["C", 1.0, 0.8341, 0.0135], ["C", 0.9994, 0.3348, 0.0136], ["Si", 0.1669, 0.6668, 0.053], ["Si", 0.3332, 0.0004, 0.0534], ["Si", 0.1665, 0.167, 0.0529], ["Si", 0.3337, 0.5005, 0.0526], ["Si", 0.5001, 0.8331, 0.0527], ["Si", 0.4997, 0.3339, 0.0526], ["Si", 0.6661, 0.6668, 0.0526], ["Si", 0.8331, 0.0002, 0.0527], ["Si", 0.6673, 0.168, 0.0528], ["Si", 0.8326, 0.4997, 0.0527], ["Si", 0.9999, 0.8332, 0.0532], ["Si", 0.9997, 0.3333, 0.053], ["C", 0.1667, 0.5, 0.0663], ["C", 0.3333, 0.8333, 0.0663], ["C", 0.1667, 1.0, 0.0663], ["C", 0.3333, 0.3333, 0.0663], ["C", 0.5, 0.6667, 0.0663], ["C", 0.5, 0.1667, 0.0663], ["C", 0.6667, 0.5, 0.0663], ["C", 0.8333, 0.8333, 0.0663], ["C", 0.6667, 1.0, 0.0663], ["C", 0.8333, 0.3333, 0.0663], ["C", 0.0, 0.6667, 0.0663], ["C", 0.0, 0.1667, 0.0663], ["Si", 0.1667, 0.5, 0.1062], ["Si", 0.3333, 0.8333, 0.1062], ["Si", 0.1667, 1.0, 0.1062], ["Si", 0.3333, 0.3333, 0.1062], ["Si", 0.5, 0.6667, 0.1062], ["Si", 0.5, 0.1667, 0.1062], ["Si", 0.6667, 0.5, 0.1062], ["Si", 0.8333, 0.8333, 0.1062], ["Si", 0.6667, 1.0, 0.1062], ["Si", 0.8333, 0.3333, 0.1062], ["Si", 0.0, 0.6667, 0.1062], ["Si", 0.0, 0.1667, 0.1062], ["C", 0.1667, 0.6667, 0.1196], ["C", 0.3333, 0.0, 0.1196], ["C", 0.1667, 0.1667, 0.1196], ["C", 0.3333, 0.5, 0.1196], ["C", 0.5, 0.8333, 0.1196], ["C", 0.5, 0.3333, 0.1196], ["C", 0.6667, 0.6667, 0.1196], ["C", 0.8333, 0.0, 0.1196], ["C", 0.6667, 0.1667, 0.1196], ["C", 0.8333, 0.5, 0.1196], ["C", 0.0, 0.8333, 0.1196], ["C", 0.0, 0.3333, 0.1196], ["Si", 0.1667, 0.6667, 0.1594], ["Si", 0.3333, 0.0, 0.1594], ["Si", 0.1667, 0.1667, 0.1594], ["Si", 0.3333, 0.5, 0.1594], ["Si", 0.5, 0.8333, 0.1594], ["Si", 0.5, 0.3333, 0.1594], ["Si", 0.6667, 0.6667, 0.1594], ["Si", 0.8333, 0.0, 0.1594], ["Si", 0.6667, 0.1667, 0.1594], ["Si", 0.8333, 0.5, 0.1594], ["Si", 0.0, 0.8333, 0.1594], ["Si", 0.0, 0.3333, 0.1594], ["C", 1.0, 0.5, 0.1725], ["C", 0.1667, 0.8333, 0.1725], ["C", 0.0, 0.0, 0.1725], ["C", 0.1667, 0.3333, 0.1725], ["C", 0.3333, 0.6667, 0.1725], ["C", 0.3333, 0.1667, 0.1725], ["C", 0.5, 0.5, 0.1725], ["C", 0.6667, 0.8333, 0.1725], ["C", 0.5, 1.0, 0.1725], ["C", 0.6667, 0.3333, 0.1725], ["C", 0.8333, 0.6667, 0.1725], ["C", 0.8333, 0.1667, 0.1725], ["Si", 1.0, 0.5, 0.2125], ["Si", 0.1667, 0.8333, 0.2125], ["Si", 0.0, 0.0, 0.2125], ["Si", 0.1667, 0.3333, 0.2125], ["Si", 0.3333, 0.6667, 0.2125], ["Si", 0.3333, 0.1667, 0.2125], ["Si", 0.5, 0.5, 0.2125], ["Si", 0.6667, 0.8333, 0.2125], ["Si", 0.5, 1.0, 0.2125], ["Si", 0.6667, 0.3333, 0.2125], ["Si", 0.8333, 0.6667, 0.2125], ["Si", 0.8333, 0.1667, 0.2125], ["C", 0.1667, 0.6667, 0.2258], ["C", 0.3333, 0.0, 0.2258], ["C", 0.1667, 0.1667, 0.2258], ["C", 0.3333, 0.5, 0.2258], ["C", 0.5, 0.8333, 0.2258], ["C", 0.5, 0.3333, 0.2258], ["C", 0.6667, 0.6667, 0.2258], ["C", 0.8333, 0.0, 0.2258], ["C", 0.6667, 0.1667, 0.2258], ["C", 0.8333, 0.5, 0.2258], ["C", 0.0, 0.8333, 0.2258], ["C", 0.0, 0.3333, 0.2258], ["H", 0.1667, 0.6667, 0.2484], ["H", 0.3333, 0.0, 0.2484], ["H", 0.1667, 0.1667, 0.2484], ["H", 0.3333, 0.5, 0.2484], ["H", 0.5, 0.8333, 0.2484], ["H", 0.5, 0.3333, 0.2484], ["H", 0.6667, 0.6667, 0.2484], ["H", 0.8333, 0.0, 0.2484], ["H", 0.6667, 0.1667, 0.2484], ["H", 0.8333, 0.5, 0.2484], ["H", 0.0, 0.8333, 0.2484], ["H", 0.0, 0.3333, 0.2484], ["Zn", 0.7831, 0.161, 0.7977], ["Zn", 0.1639, 0.1697, 0.7682], ["O", 0.8096, 0.7834, 0.8329], ["O", 0.67, 0.9907, 0.7353], ["Zn", 0.6507, 0.564, 0.8306], ["Zn", 0.7783, 0.6502, 0.7723], ["O", 0.0512, 0.4374, 0.7655], ["Zn", 0.9715, 0.1703, 0.8532], ["O", 0.5562, 0.1949, 0.7152], ["Zn", 0.5041, 0.6756, 0.634], ["O", 0.4781, 0.0602, 0.7615], ["Zn", 0.5916, 0.6892, 0.9359], ["O", 0.9276, 0.2973, 0.8296], ["O", 0.8, 0.5323, 0.852], ["O", 0.178, 0.4788, 0.7109], ["O", 0.2216, 0.9857, 0.719], ["Zn", 0.6831, 0.0274, 0.9464], ["Zn", 0.9536, 0.7079, 0.8326], ["Zn", 0.527, 0.1592, 0.7977], ["O", 0.6019, 0.5275, 0.7921], ["Zn", 0.6216, 0.0041, 0.8462], ["O", 0.1478, 0.3261, 0.614], ["Zn", 0.3709, 0.1361, 0.7423], ["Zn", 0.4138, 0.4788, 0.7807], ["Zn", 0.1192, 0.6098, 0.9384], ["O", 0.5065, 0.0018, 0.6121], ["Zn", 0.8253, 0.4996, 0.9466], ["Zn", 0.111, 0.8279, 0.7826], ["O", 0.7908, 0.8347, 0.7663], ["Zn", 0.824, 0.3704, 0.8486], ["Zn", 0.3753, 0.8524, 0.9445], ["O", 0.3422, 0.0196, 0.657], ["O", 0.5041, 0.012, 0.9668], ["Zn", 0.0259, 0.309, 0.7326], ["Zn", 0.0087, 0.6936, 0.6422], ["Zn", 0.8924, 0.8328, 0.9375], ["Zn", 0.3068, 0.9724, 0.85], ["O", 0.3262, 0.1562, 0.965], ["O", 0.8348, 0.2663, 0.7187], ["Zn", 0.581, 0.8835, 0.6997], ["O", 0.2381, 0.3311, 0.7984], ["Zn", 0.0269, 0.5115, 0.6892], ["Zn", 0.5216, 0.0571, 0.8935], ["Zn", 0.231, 0.5906, 0.75], ["Zn", 0.6714, 0.3451, 0.6856], ["O", 0.5089, 0.8443, 0.6609], ["O", 0.9404, 0.646, 0.792], ["O", 0.1586, 0.3381, 0.9656], ["O", 0.3809, 0.314, 0.7522], ["Al", 0.5402, 0.5775, 0.6848], ["O", 0.4792, 0.4115, 0.852], ["O", 0.9942, 0.5043, 0.6124], ["Zn", 0.3334, 0.8435, 0.6383], ["Zn", 0.9028, 0.9328, 0.8028], ["O", 0.8483, 0.1755, 0.6133], ["O", 0.9432, 0.6029, 0.9139], ["Zn", 0.1622, 0.5052, 0.6327], ["Zn", 0.6725, 0.5228, 0.6317], ["O", 0.9317, 0.1209, 0.7863], ["O", 0.4184, 0.1627, 0.8292], ["O", 0.973, 0.8317, 0.6746], ["Zn", 0.835, 0.8499, 0.6483], ["O", 0.0072, 0.0219, 0.6153], ["O", 0.3352, 0.6717, 0.6126], ["O", 0.6749, 0.8409, 0.9638], ["O", 0.4294, 0.6078, 0.9093], ["O", 0.7316, 0.276, 0.7723], ["Zn", 0.2943, 0.255, 0.8302], ["Zn", 0.5669, 0.4185, 0.7341], ["O", 0.0523, 0.1366, 0.7302], ["O", 0.245, 0.75, 0.9128], ["O", 0.1125, 0.8258, 0.8559], ["O", 0.103, 0.9546, 0.9166], ["Zn", 0.0978, 0.7856, 0.8953], ["O", 0.3486, 0.1783, 0.6122], ["O", 0.1775, 0.851, 0.9656], ["Zn", 0.6657, 0.0009, 0.6364], ["O", 0.8342, 0.6735, 0.9648], ["O", 0.5909, 0.3892, 0.9002], ["O", 0.758, 0.7433, 0.9057], ["O", 0.0099, 0.3302, 0.6603], ["O", 0.2384, 0.7836, 0.7626], ["Zn", 0.0809, 0.0211, 0.6965], ["O", 0.7727, 0.5455, 0.7367], ["Zn", 0.4086, 0.7576, 0.8912], ["O", 0.4172, 0.6674, 0.7693], ["O", 0.9901, 0.4999, 0.966], ["Zn", 0.2069, 0.1387, 0.8944], ["Zn", 0.3036, 0.4598, 0.9413], ["Zn", 0.8284, 0.177, 0.6835], ["Al", 0.2114, 0.8176, 0.7266], ["Zn", 0.4466, 0.8724, 0.777], ["O", 0.5033, 0.5097, 0.6122], ["O", 0.6489, 0.2108, 0.8636], ["O", 0.0521, 0.6611, 0.7182], ["O", 0.1658, 0.8426, 0.6142], ["Zn", 0.4402, 0.4561, 0.8894], ["O", 0.6549, 0.3435, 0.9636], ["O", 0.1494, 0.1886, 0.8595], ["O", 0.0119, 0.9929, 0.9656], ["Zn", 0.3205, 0.6721, 0.6851], ["Zn", 0.4856, 0.3239, 0.9395], ["O", 0.3782, 0.1149, 0.8842], ["O", 0.1067, 0.9951, 0.7905], ["O", 0.3687, 0.8374, 0.7098], ["Zn", 0.1939, 0.0488, 0.638], ["O", 0.4988, 0.5055, 0.9628], ["Zn", 0.7888, 0.8456, 0.8706], ["Zn", 0.8839, 0.6635, 0.7014], ["Zn", 0.6016, 0.7566, 0.7505], ["O", 0.1669, 0.657, 0.6589], ["O", 0.6767, 0.1976, 0.6596], ["O", 0.5756, 0.7027, 0.7117], ["Al", 0.0023, 0.1747, 0.6377], ["Al", 0.1713, 0.0033, 0.9511], ["Zn", 0.8903, 0.4796, 0.7622], ["O", 0.6686, 0.3486, 0.6132], ["O", 0.5546, 0.9335, 0.9162], ["Zn", 0.2052, 0.3546, 0.6806], ["O", 0.7893, 0.0183, 0.8631], ["O", 0.5889, 0.0043, 0.8063], ["O", 0.8421, 0.0357, 0.6596], ["O", 0.836, 0.1727, 0.9651], ["Al", 0.6618, 0.1594, 0.7406], ["O", 0.8549, 0.5087, 0.6695], ["O", 0.4315, 0.8897, 0.862], ["Zn", 0.8407, 0.3495, 0.6362], ["Zn", 0.0657, 0.3426, 0.7989], ["Zn", 0.5065, 0.1664, 0.6336], ["O", 0.6746, 0.8415, 0.6129], ["Zn", 0.8626, 0.0223, 0.7478], ["O", 0.6668, 0.6614, 0.6578], ["Al", 0.5198, 0.2735, 0.8666], ["Zn", 0.4135, 0.0326, 0.693], ["O", 0.3154, 0.3116, 0.9171], ["O", 0.3258, 0.6649, 0.9641], ["Zn", 0.7731, 0.5638, 0.8928], ["O", 0.8502, 0.679, 0.6138], ["O", 0.5411, 0.4209, 0.6934], ["O", 0.3726, 0.5358, 0.668], ["O", 0.1365, 0.1638, 0.6642]]}, "structure_after_r2scan": {"lattice_angstrom": [[9.228, 5.328, 0.0], [-9.228, 5.328, 0.0], [0.0, 0.0, 47.396]], "sites_fractional": [["Si", 0.9983, 0.5003, 0.5778], ["Si", 0.1669, 0.8352, 0.5792], ["Si", 0.0015, 0.0028, 0.5794], ["Si", 0.1647, 0.3309, 0.5791], ["Si", 0.3338, 0.667, 0.5778], ["Si", 0.3366, 0.1691, 0.5782], ["Si", 0.4994, 0.5001, 0.5779], ["Si", 0.6694, 0.8337, 0.5783], ["Si", 0.501, 0.9987, 0.5775], ["Si", 0.6668, 0.3362, 0.5779], ["Si", 0.8375, 0.6705, 0.579], ["Si", 0.8365, 0.1681, 0.5783], ["C", 0.1664, 0.668, 0.5656], ["C", 0.3342, 0.9999, 0.5653], ["C", 0.1677, 0.167, 0.5656], ["C", 0.3313, 0.4986, 0.5655], ["C", 0.5015, 0.8326, 0.5649], ["C", 0.5012, 0.3347, 0.5646], ["C", 0.669, 0.6674, 0.5653], ["C", 0.8353, 0.0013, 0.5654], ["C", 0.6685, 0.1684, 0.5658], ["C", 0.8335, 0.5021, 0.5651], ["C", 0.0018, 0.8368, 0.5659], ["C", 0.0008, 0.3346, 0.565], ["Si", 0.1666, 0.667, 0.5253], ["Si", 0.3331, 0.9996, 0.5253], ["Si", 0.1666, 0.1666, 0.5255], ["Si", 0.3325, 0.4993, 0.5253], ["Si", 0.5002, 0.8329, 0.5251], ["Si", 0.5003, 0.3336, 0.525], ["Si", 0.6674, 0.6668, 0.5253], ["Si", 0.8339, 0.0002, 0.5253], ["Si", 0.6671, 0.1672, 0.5253], ["Si", 0.833, 0.5004, 0.5251], ["Si", 0.0003, 0.8342, 0.5255], ["Si", 0.0002, 0.3335, 0.5252], ["C", 0.1667, 0.5, 0.5119], ["C", 0.3333, 0.8333, 0.5119], ["C", 0.1667, 1.0, 0.5119], ["C", 0.3333, 0.3333, 0.5119], ["C", 0.5, 0.6667, 0.5119], ["C", 0.5, 0.1667, 0.5119], ["C", 0.6667, 0.5, 0.5119], ["C", 0.8333, 0.8333, 0.5119], ["C", 0.6667, 1.0, 0.5119], ["C", 0.8333, 0.3333, 0.5119], ["C", 0.0, 0.6667, 0.5119], ["C", 0.0, 0.1667, 0.5119], ["Si", 0.1667, 0.5, 0.472], ["Si", 0.3333, 0.8333, 0.472], ["Si", 0.1667, 1.0, 0.472], ["Si", 0.3333, 0.3333, 0.472], ["Si", 0.5, 0.6667, 0.472], ["Si", 0.5, 0.1667, 0.472], ["Si", 0.6667, 0.5, 0.472], ["Si", 0.8333, 0.8333, 0.472], ["Si", 0.6667, 1.0, 0.472], ["Si", 0.8333, 0.3333, 0.472], ["Si", 0.0, 0.6667, 0.472], ["Si", 0.0, 0.1667, 0.472], ["C", 0.1667, 0.6667, 0.4586], ["C", 0.3333, 0.0, 0.4586], ["C", 0.1667, 0.1667, 0.4586], ["C", 0.3333, 0.5, 0.4586], ["C", 0.5, 0.8333, 0.4586], ["C", 0.5, 0.3333, 0.4586], ["C", 0.6667, 0.6667, 0.4586], ["C", 0.8333, 0.0, 0.4586], ["C", 0.6667, 0.1667, 0.4586], ["C", 0.8333, 0.5, 0.4586], ["C", 0.0, 0.8333, 0.4586], ["C", 0.0, 0.3333, 0.4586], ["Si", 0.1667, 0.6667, 0.4188], ["Si", 0.3333, 0.0, 0.4188], ["Si", 0.1667, 0.1667, 0.4188], ["Si", 0.3333, 0.5, 0.4188], ["Si", 0.5, 0.8333, 0.4188], ["Si", 0.5, 0.3333, 0.4188], ["Si", 0.6667, 0.6667, 0.4188], ["Si", 0.8333, 0.0, 0.4188], ["Si", 0.6667, 0.1667, 0.4188], ["Si", 0.8333, 0.5, 0.4188], ["Si", 0.0, 0.8333, 0.4188], ["Si", 0.0, 0.3333, 0.4188], ["C", 1.0, 0.5, 0.4057], ["C", 0.1667, 0.8333, 0.4057], ["C", 0.0, 0.0, 0.4057], ["C", 0.1667, 0.3333, 0.4057], ["C", 0.3333, 0.6667, 0.4057], ["C", 0.3333, 0.1667, 0.4057], ["C", 0.5, 0.5, 0.4057], ["C", 0.6667, 0.8333, 0.4057], ["C", 0.5, 1.0, 0.4057], ["C", 0.6667, 0.3333, 0.4057], ["C", 0.8333, 0.6667, 0.4057], ["C", 0.8333, 0.1667, 0.4057], ["Si", 1.0, 0.5, 0.3657], ["Si", 0.1667, 0.8333, 0.3657], ["Si", 0.0, 0.0, 0.3657], ["Si", 0.1667, 0.3333, 0.3657], ["Si", 0.3333, 0.6667, 0.3657], ["Si", 0.3333, 0.1667, 0.3657], ["Si", 0.5, 0.5, 0.3657], ["Si", 0.6667, 0.8333, 0.3657], ["Si", 0.5, 1.0, 0.3657], ["Si", 0.6667, 0.3333, 0.3657], ["Si", 0.8333, 0.6667, 0.3657], ["Si", 0.8333, 0.1667, 0.3657], ["C", 0.1667, 0.6667, 0.3524], ["C", 0.3333, 0.0, 0.3524], ["C", 0.1667, 0.1667, 0.3524], ["C", 0.3333, 0.5, 0.3524], ["C", 0.5, 0.8333, 0.3524], ["C", 0.5, 0.3333, 0.3524], ["C", 0.6667, 0.6667, 0.3524], ["C", 0.8333, 0.0, 0.3524], ["C", 0.6667, 0.1667, 0.3524], ["C", 0.8333, 0.5, 0.3524], ["C", 0.0, 0.8333, 0.3524], ["C", 0.0, 0.3333, 0.3524], ["H", 0.1667, 0.6667, 0.3298], ["H", 0.3333, 0.0, 0.3298], ["H", 0.1667, 0.1667, 0.3298], ["H", 0.3333, 0.5, 0.3298], ["H", 0.5, 0.8333, 0.3298], ["H", 0.5, 0.3333, 0.3298], ["H", 0.6667, 0.6667, 0.3298], ["H", 0.8333, 0.0, 0.3298], ["H", 0.6667, 0.1667, 0.3298], ["H", 0.8333, 0.5, 0.3298], ["H", 0.0, 0.8333, 0.3298], ["H", 0.0, 0.3333, 0.3298], ["Si", 0.9981, 0.4967, 0.0009], ["Si", 0.1671, 0.8322, 0.001], ["Si", 0.9984, 0.9981, 0.0005], ["Si", 0.163, 0.3324, 0.9992], ["Si", 0.3318, 0.6638, 0.9994], ["Si", 0.3309, 0.164, 0.0005], ["Si", 0.4983, 0.499, 0.9985], ["Si", 0.6674, 0.832, 0.999], ["Si", 0.5007, 0.0019, 0.0008], ["Si", 0.663, 0.3311, 0.9989], ["Si", 0.8328, 0.6663, 0.9998], ["Si", 0.8343, 0.1683, 0.9989], ["C", 0.1662, 0.6652, 0.013], ["C", 0.3328, 0.9992, 0.0139], ["C", 0.1649, 0.1654, 0.013], ["C", 0.3331, 0.4988, 0.0126], ["C", 0.4999, 0.832, 0.0124], ["C", 0.4974, 0.3322, 0.0122], ["C", 0.6651, 0.6648, 0.0123], ["C", 0.8323, 0.9988, 0.0125], ["C", 0.667, 0.1681, 0.013], ["C", 0.8305, 0.4982, 0.0127], ["C", 0.9993, 0.8315, 0.0134], ["C", 0.9986, 0.332, 0.0137], ["Si", 0.1668, 0.6665, 0.0531], ["Si", 0.3332, 1.0, 0.0534], ["Si", 0.1662, 0.1665, 0.0529], ["Si", 0.3335, 0.4999, 0.0526], ["Si", 0.5001, 0.8328, 0.0527], ["Si", 0.4994, 0.3332, 0.0527], ["Si", 0.666, 0.6663, 0.0527], ["Si", 0.8331, 0.9999, 0.0527], ["Si", 0.6671, 0.1675, 0.0528], ["Si", 0.8323, 0.4993, 0.0528], ["Si", 0.9997, 0.8328, 0.0532], ["Si", 0.9995, 0.3327, 0.0531], ["C", 0.1667, 0.5, 0.0663], ["C", 0.3333, 0.8333, 0.0663], ["C", 0.1667, 1.0, 0.0663], ["C", 0.3333, 0.3333, 0.0663], ["C", 0.5, 0.6667, 0.0663], ["C", 0.5, 0.1667, 0.0663], ["C", 0.6667, 0.5, 0.0663], ["C", 0.8333, 0.8333, 0.0663], ["C", 0.6667, 1.0, 0.0663], ["C", 0.8333, 0.3333, 0.0663], ["C", 0.0, 0.6667, 0.0663], ["C", 0.0, 0.1667, 0.0663], ["Si", 0.1667, 0.5, 0.1062], ["Si", 0.3333, 0.8333, 0.1062], ["Si", 0.1667, 1.0, 0.1062], ["Si", 0.3333, 0.3333, 0.1062], ["Si", 0.5, 0.6667, 0.1062], ["Si", 0.5, 0.1667, 0.1062], ["Si", 0.6667, 0.5, 0.1062], ["Si", 0.8333, 0.8333, 0.1062], ["Si", 0.6667, 1.0, 0.1062], ["Si", 0.8333, 0.3333, 0.1062], ["Si", 0.0, 0.6667, 0.1062], ["Si", 0.0, 0.1667, 0.1062], ["C", 0.1667, 0.6667, 0.1196], ["C", 0.3333, 0.0, 0.1196], ["C", 0.1667, 0.1667, 0.1196], ["C", 0.3333, 0.5, 0.1196], ["C", 0.5, 0.8333, 0.1196], ["C", 0.5, 0.3333, 0.1196], ["C", 0.6667, 0.6667, 0.1196], ["C", 0.8333, 0.0, 0.1196], ["C", 0.6667, 0.1667, 0.1196], ["C", 0.8333, 0.5, 0.1196], ["C", 0.0, 0.8333, 0.1196], ["C", 0.0, 0.3333, 0.1196], ["Si", 0.1667, 0.6667, 0.1594], ["Si", 0.3333, 0.0, 0.1594], ["Si", 0.1667, 0.1667, 0.1594], ["Si", 0.3333, 0.5, 0.1594], ["Si", 0.5, 0.8333, 0.1594], ["Si", 0.5, 0.3333, 0.1594], ["Si", 0.6667, 0.6667, 0.1594], ["Si", 0.8333, 0.0, 0.1594], ["Si", 0.6667, 0.1667, 0.1594], ["Si", 0.8333, 0.5, 0.1594], ["Si", 0.0, 0.8333, 0.1594], ["Si", 0.0, 0.3333, 0.1594], ["C", 1.0, 0.5, 0.1725], ["C", 0.1667, 0.8333, 0.1725], ["C", 0.0, 0.0, 0.1725], ["C", 0.1667, 0.3333, 0.1725], ["C", 0.3333, 0.6667, 0.1725], ["C", 0.3333, 0.1667, 0.1725], ["C", 0.5, 0.5, 0.1725], ["C", 0.6667, 0.8333, 0.1725], ["C", 0.5, 1.0, 0.1725], ["C", 0.6667, 0.3333, 0.1725], ["C", 0.8333, 0.6667, 0.1725], ["C", 0.8333, 0.1667, 0.1725], ["Si", 1.0, 0.5, 0.2125], ["Si", 0.1667, 0.8333, 0.2125], ["Si", 0.0, 0.0, 0.2125], ["Si", 0.1667, 0.3333, 0.2125], ["Si", 0.3333, 0.6667, 0.2125], ["Si", 0.3333, 0.1667, 0.2125], ["Si", 0.5, 0.5, 0.2125], ["Si", 0.6667, 0.8333, 0.2125], ["Si", 0.5, 1.0, 0.2125], ["Si", 0.6667, 0.3333, 0.2125], ["Si", 0.8333, 0.6667, 0.2125], ["Si", 0.8333, 0.1667, 0.2125], ["C", 0.1667, 0.6667, 0.2258], ["C", 0.3333, 0.0, 0.2258], ["C", 0.1667, 0.1667, 0.2258], ["C", 0.3333, 0.5, 0.2258], ["C", 0.5, 0.8333, 0.2258], ["C", 0.5, 0.3333, 0.2258], ["C", 0.6667, 0.6667, 0.2258], ["C", 0.8333, 0.0, 0.2258], ["C", 0.6667, 0.1667, 0.2258], ["C", 0.8333, 0.5, 0.2258], ["C", 0.0, 0.8333, 0.2258], ["C", 0.0, 0.3333, 0.2258], ["H", 0.1667, 0.6667, 0.2484], ["H", 0.3333, 0.0, 0.2484], ["H", 0.1667, 0.1667, 0.2484], ["H", 0.3333, 0.5, 0.2484], ["H", 0.5, 0.8333, 0.2484], ["H", 0.5, 0.3333, 0.2484], ["H", 0.6667, 0.6667, 0.2484], ["H", 0.8333, 0.0, 0.2484], ["H", 0.6667, 0.1667, 0.2484], ["H", 0.8333, 0.5, 0.2484], ["H", 0.0, 0.8333, 0.2484], ["H", 0.0, 0.3333, 0.2484], ["Zn", 0.7757, 0.1321, 0.7978], ["Zn", 0.1476, 0.1397, 0.7685], ["O", 0.8006, 0.7559, 0.8333], ["O", 0.6584, 0.9637, 0.7363], ["Zn", 0.6455, 0.5376, 0.8304], ["Zn", 0.7686, 0.6203, 0.7718], ["O", 0.0433, 0.4116, 0.7652], ["Zn", 0.9657, 0.1431, 0.8524], ["O", 0.5488, 0.175, 0.7157], ["Zn", 0.5023, 0.6678, 0.6335], ["O", 0.4686, 0.0352, 0.7618], ["Zn", 0.5854, 0.677, 0.9372], ["O", 0.9201, 0.2712, 0.8293], ["O", 0.7939, 0.5068, 0.8521], ["O", 0.1701, 0.4569, 0.7109], ["O", 0.2113, 0.9632, 0.7195], ["Zn", 0.6821, 0.0193, 0.9471], ["Zn", 0.9476, 0.6823, 0.833], ["Zn", 0.5195, 0.1322, 0.798], ["O", 0.5924, 0.5001, 0.792], ["Zn", 0.6134, 0.9766, 0.8461], ["O", 0.1454, 0.3187, 0.614], ["Zn", 0.3608, 0.1105, 0.743], ["Zn", 0.4042, 0.4487, 0.7803], ["Zn", 0.1268, 0.599, 0.9399], ["O", 0.5039, 0.9945, 0.6123], ["Zn", 0.827, 0.4943, 0.9475], ["Zn", 0.1001, 0.7974, 0.7823], ["O", 0.7805, 0.8053, 0.7661], ["Zn", 0.8182, 0.3452, 0.8487], ["Zn", 0.3726, 0.8475, 0.9453], ["O", 0.3386, 0.01, 0.6572], ["O", 0.5042, 0.0089, 0.9664], ["Zn", 0.0178, 0.2849, 0.7318], ["Zn", 0.006, 0.6804, 0.6407], ["Zn", 0.8859, 0.8257, 0.9384], ["Zn", 0.2999, 0.9486, 0.8507], ["O", 0.3226, 0.1497, 0.965], ["O", 0.8241, 0.2379, 0.7192], ["Zn", 0.5742, 0.8621, 0.7003], ["O", 0.2282, 0.3031, 0.7982], ["Zn", 0.0249, 0.4965, 0.6883], ["Zn", 0.5164, 0.036, 0.8934], ["Zn", 0.2233, 0.5659, 0.7494], ["Zn", 0.6643, 0.3258, 0.6853], ["O", 0.5064, 0.8339, 0.6615], ["O", 0.9301, 0.6167, 0.7921], ["O", 0.1554, 0.3332, 0.9656], ["O", 0.3706, 0.2893, 0.7513], ["Al", 0.5326, 0.5581, 0.6841], ["O", 0.4736, 0.3885, 0.8519], ["O", 0.9918, 0.4982, 0.6128], ["Zn", 0.3305, 0.8358, 0.6375], ["Zn", 0.8909, 0.901, 0.8027], ["O", 0.8462, 0.1685, 0.6133], ["O", 0.9403, 0.5826, 0.9133], ["Zn", 0.1604, 0.4965, 0.6318], ["Zn", 0.6692, 0.515, 0.6309], ["O", 0.9237, 0.0912, 0.7865], ["O", 0.4114, 0.1383, 0.829], ["O", 0.964, 0.8149, 0.6751], ["Zn", 0.8312, 0.837, 0.6475], ["O", 0.0049, 0.0144, 0.6151], ["O", 0.3336, 0.6667, 0.6128], ["O", 0.6764, 0.8343, 0.9637], ["O", 0.4264, 0.5894, 0.9095], ["O", 0.7231, 0.2475, 0.7728], ["Zn", 0.29, 0.232, 0.8302], ["Zn", 0.556, 0.3897, 0.7325], ["O", 0.0403, 0.1102, 0.7304], ["O", 0.244, 0.7404, 0.9135], ["O", 0.1051, 0.8021, 0.8563], ["O", 0.0964, 0.9404, 0.9169], ["Zn", 0.0911, 0.7686, 0.8965], ["O", 0.3465, 0.1734, 0.6124], ["O", 0.1767, 0.8462, 0.9657], ["Zn", 0.6623, 0.9911, 0.6361], ["O", 0.833, 0.6671, 0.9649], ["O", 0.5869, 0.3679, 0.8999], ["O", 0.7536, 0.7239, 0.9063], ["O", 0.0061, 0.3182, 0.6605], ["O", 0.2307, 0.7578, 0.7623], ["Zn", 0.0759, 0.0039, 0.6959], ["O", 0.7624, 0.5165, 0.7363], ["Zn", 0.4048, 0.7407, 0.8927], ["O", 0.4069, 0.6394, 0.7696], ["O", 0.9899, 0.4949, 0.9665], ["Zn", 0.2032, 0.1207, 0.8945], ["Zn", 0.3025, 0.4412, 0.9411], ["Zn", 0.8238, 0.1627, 0.6828], ["Al", 0.2031, 0.7957, 0.7266], ["Zn", 0.4384, 0.8464, 0.7768], ["O", 0.4998, 0.5027, 0.6121], ["O", 0.6419, 0.1867, 0.8631], ["O", 0.0439, 0.6394, 0.7182], ["O", 0.1638, 0.837, 0.6143], ["Zn", 0.4402, 0.4392, 0.8897], ["O", 0.6548, 0.3386, 0.9637], ["O", 0.1446, 0.1655, 0.8592], ["O", 0.0102, 0.9885, 0.9655], ["Zn", 0.3175, 0.6597, 0.684], ["Zn", 0.4848, 0.3103, 0.9404], ["O", 0.3737, 0.0941, 0.8841], ["O", 0.0945, 0.9639, 0.7901], ["O", 0.3611, 0.8187, 0.7099], ["Zn", 0.1906, 0.0384, 0.637], ["O", 0.4964, 0.4965, 0.9628], ["Zn", 0.7816, 0.8203, 0.8712], ["Zn", 0.8771, 0.6423, 0.7008], ["Zn", 0.5905, 0.7262, 0.7508], ["O", 0.1633, 0.6458, 0.6587], ["O", 0.6726, 0.1836, 0.6594], ["O", 0.5631, 0.6777, 0.7119], ["Al", 0.9989, 0.1641, 0.637], ["Al", 0.1679, 0.9961, 0.9512], ["Zn", 0.8801, 0.4504, 0.7616], ["O", 0.6663, 0.3414, 0.6135], ["O", 0.5552, 0.9197, 0.9166], ["Zn", 0.2008, 0.3397, 0.6799], ["O", 0.7833, 0.9917, 0.8619], ["O", 0.581, 0.9766, 0.8061], ["O", 0.8391, 0.0235, 0.6591], ["O", 0.8351, 0.1695, 0.965], ["Al", 0.6518, 0.1337, 0.7408], ["O", 0.8497, 0.4907, 0.6697], ["O", 0.425, 0.8659, 0.862], ["Zn", 0.8361, 0.338, 0.6355], ["Zn", 0.0573, 0.318, 0.7987], ["Zn", 0.502, 0.1578, 0.6332], ["O", 0.6725, 0.8346, 0.613], ["Zn", 0.8515, 0.9931, 0.7478], ["O", 0.662, 0.6493, 0.6581], ["Al", 0.5153, 0.2523, 0.8668], ["Zn", 0.4052, 0.0137, 0.693], ["O", 0.314, 0.2937, 0.9169], ["O", 0.3264, 0.6613, 0.9642], ["Zn", 0.769, 0.5425, 0.8934], ["O", 0.8476, 0.6742, 0.6141], ["O", 0.5326, 0.3998, 0.692], ["O", 0.3666, 0.5211, 0.6674], ["O", 0.1309, 0.1491, 0.6643]]}, "definitions": "The barrier for holes is the channel's valence edge less the insulator's, and that for electrons is the insulator's conduction edge less the channel's. By our own rule, the glass's valence edge passes over one filled level for every 20 anions, which in oxides usually puts it 0.2 to 0.7 eV under the highest, and with nitrogen can put it further. Its conduction edge passes over up to as many empty levels that are spread over fewer than ten atoms.", "run_times": ["r²SCAN and HSE06 on the channel's crystal (8 atoms): 8 s on 16 vCPUs (Intel Xeon).", "melt, quench and vibrations of the glass with PET-MAD, 6 runs (131 atoms): 2,830 to 7,394 s each on 4 vCPUs (AMD EPYC).", "r²SCAN relaxation of the glass in the DFT code, 6 runs (131 atoms): 247 to 919 s each on 16 vCPUs (AMD EPYC).", "levels of the glass in the DFT code, once with HSE06 and twice with dielectric-dependent PBE0, 6 runs (131 atoms): 426 to 666 s each on 16 vCPUs (AMD EPYC).", "melt and quench of the insulator on the channel with PET-MAD, 10 runs (309 atoms): 797 to 2,002 s each on 16 vCPUs (AMD EPYC, Intel Xeon).", "r²SCAN relaxation of the stack in the DFT code, 10 runs (405 atoms): 226 to 1,114 s each on 16 vCPUs (AMD EPYC, Intel Xeon)."]}